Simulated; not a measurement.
{"material": "R3m NiS(11-20) on Pnnm CrB₄(101)", "family": "joints between two conductors", "design": {"substrate": "CrB4", "film": "NiS", "fit": 1}, "method": "One abrupt interface between two stoichiometric slabs in vacuum, at 0 K, with the film strained to the substrate. Indices are on the axes of each space group's standard setting. Each crystal was relaxed beforehand in r²SCAN+rVV10 in VASP. The learned potential PET-MAD ranked its faces and endings, and with D3 chose the arrangement, and but for magnetic metals and some other magnets set the film's thinning and inner displacements and each slab's far face, which DFT holds as they are. r²SCAN+rVV10 in our DFT code (PAW, 480 eV, dipole correction) relaxed up to 6 Å on each side of the interface, and the same atoms of each slab alone, for up to three pairs of endings. The values are those of the pair with the highest work of separation less the cost of its two cuts, which is the potential's less what the bare slabs gain in DFT.", "check_against_measurements": {"summary": "The works were compared with published values for 30 pairs. The 6 pairs of solid elements, whose values rest on estimated surface energies, were 0.27 J/m² off (root mean square), but the 24 of a metal on a carbide, nitride or boride, mostly measured as liquid drops and then raised by 28% (the median by which the solid metals' calculated surface energies exceed their liquids' measured surface tensions), were 1.3 J/m² too high on average, and their differences hardly beat predicting none (1.15 against 1.26 J/m²). The work functions of 41 faces, nearly all of elements, were 0.31 eV off, and 0.11 eV too low on average. Works between other compounds, and the distance, are unchecked. About a fifth of the library was added after this comparison: most of its magnets, ordered alloys and semimetals, every crystal of over 24 atoms, and those with Pr, Nd or a noble gas.", "properties": {"work of separation": {"bar": "missed, with an error in a change of 1.18 J/m², against a bar of 0.45 and 1.44 for predicting no change", "least_change_taken_as_resolved": "1.45 J/m²"}, "contact potential": {"bar": "missed, with an error in a change of 0.41 eV, against a bar of 0.30 and 0.82 for predicting no change", "least_change_taken_as_resolved": "0.45 eV"}}}, "warnings": ["Nothing tests how far the two crystals would react in time, or whether this interface could be grown. Other faces, endings or oxygen contents can give very different values."], "substrate": {"formula": "CrB4", "space_group": "Pnnm", "lattice_lengths_A": [4.706, 5.452, 2.845], "face": "(101)", "cells_in_the_ending": 1, "outer_planes_before_relaxing": "B₄, Cr₂ at 0.5 Å, B₄ at 1.0 Å, B₄ at 2.5 Å", "on_the_relaxed_bare_face": "each element's outermost atom lies at a depth of 0.0 Å for B and 0.5 Å for Cr", "bare_work_function_eV": 5.33}, "film": {"formula": "NiS", "space_group": "R3m", "lattice_lengths_A": [9.471, 9.471, 3.118], "face": "(11-20)", "cells_in_the_ending": 1, "outer_planes_before_relaxing": "NiS, Ni at 1.2 Å, S at 1.6 Å", "on_the_relaxed_bare_face": "each element's outermost atom lies at a depth of 0.0 Å for S and 0.7 Å for Ni", "note": "The lattice lengths are the unstrained crystal's, and the bare levels the strained film's.", "bare_work_function_eV": 5.5}, "fit": "5 cells of NiS(11-20) on 3 of CrB₄(101), with [1-105] along [1-1-1], in 89.9 Å² and 240 atoms; the film is strained by +4.9% and +0.6% in the plane and −1.9% along its normal", "values": {"work_of_separation_J_per_m2": 1.93, "shortest_distance_across_A": 1.87, "contact_potential_eV": 0.17}, "standard_errors": {"work_of_separation_J_per_m2": 0.04, "contact_potential_eV": 0.15, "shortest_distance_across_A": 0.01}, "definitions": {"work_of_separation_J_per_m2": "The energy to part the interface into two relaxed slabs, with the film still strained.", "shortest_distance_across_A": "The shortest distance between an atom of the substrate and one of the film.", "contact_potential_eV": "The film's work function less the substrate's, on the bare faces that join.", "standard_errors": "Rough allowances for tied endings, a field in a slab, charge in r²SCAN's bands or a semimetal's gap on the k-mesh. They aren't statistical, and leave out the method's own error."}, "search": ["the learned potential PET-MAD, with D3's dispersion, relaxed 48 placings of 3 pairs of endings, and has a work of separation of 2.07 J/m² for this one", "CrB₄ ends, before relaxing and in one cell of its face, in B₄, Cr₂ at 0.5 Å, B₄ at 1.0 Å, B₄ at 2.5 Å", "NiS ends, before relaxing and in one cell of its face, in NiS, Ni at 1.2 Å, S at 1.6 Å"], "other_endings": ["in the same DFT with NiS ending in Ni, S at 0.3 Å, S at 1.9 Å, Ni at 2.2 Å, which ranks 0.06 J/m² behind: contact potential +0.46 eV and work of separation 1.86 J/m², with a bare work function of 5.79 eV for NiS and S–B nearest across (its joined cell's furthest atom, of S, moved 0.88 Å)", "in the same DFT with NiS ending in S, Ni at 0.3 Å, NiS at 1.6 Å, Ni at 2.8 Å, which ranks 0.17 J/m² behind: contact potential +0.27 eV and work of separation 1.72 J/m², with a bare work function of 5.60 eV for NiS and S–B nearest across (its joined cell's furthest atom, of S, moved 0.99 Å; less sure, for a rearranged bare slab and the start of a reaction or of mixing)", "another pair of endings ties with the first, in this ranking or in the potential's alone, so its values could have come first"], "bonding": "shortest distance across 1.87 Å (S–B, the film's atom first); contacts within 1.17 times their covalent radii and 0.7 Å of both atoms' shortest: S–B 5.6 per nm² at 1.87–1.96 Å, Ni–B 7.8 per nm² at 2.00–2.36 Å, S–Cr 3.3 per nm² at 2.45–2.64 Å, Ni–Cr 2.2 per nm² at 2.53–2.64 Å", "structure": {"cell_A": [[5.452, 5.499, 0.0], [-10.903, 5.499, 0.0], [0.0, 0.0, 38.4]], "symbols": "B B B B Cr Cr B B B B B B B B Cr Cr B B B B B B B B Cr Cr B B B B B B B B Cr Cr B B B B B B B B Cr Cr B B B B B B B B Cr Cr B B B B B B B B Cr Cr B B B B B B B B Cr Cr B B B B B B B B Cr Cr B B B B B B B B Cr Cr B B B B B B B B Cr Cr B B B B B B B B Cr Cr B B B B B B B B Cr Cr B B B B B B B B Cr Cr B B B B B B B B Cr Cr B B B B Ni S S Ni Ni S Ni S S Ni Ni S Ni S S Ni Ni S Ni S S Ni Ni S Ni S S Ni Ni S Ni S S Ni Ni S Ni S S Ni Ni S Ni S S Ni Ni S Ni S S Ni Ni S Ni S S Ni Ni S Ni S S Ni Ni S Ni S S Ni Ni S Ni S S Ni Ni S Ni S S Ni Ni S Ni S S Ni Ni S", "substrate_atoms": 150, "positions_from_the_learned_potential_A": [[-7.23, 4.88, 6.87], [-0.94, 7.62, 6.87], [-8.85, 5.13, 7.04], [-4.77, 7.88, 7.03], [-5.45, 5.83, 7.35], [-2.72, 8.58, 7.35], [-2.0, 6.48, 7.55], [-6.18, 3.73, 7.55], [-3.7, 6.75, 7.72], [-4.48, 9.5, 7.72], [-1.74, 8.96, 9.12], [-0.99, 6.21, 9.12], [-3.43, 9.25, 9.29], [-4.74, 6.5, 9.29], [-5.45, 9.91, 9.7], [-2.72, 7.16, 9.7], [-7.47, 5.05, 10.08], [-0.71, 7.8, 10.08], [-9.16, 5.32, 10.23], [-4.47, 8.07, 10.23], [-1.74, 7.54, 11.55], [-6.43, 4.79, 11.55], [-3.44, 7.79, 11.7], [-4.73, 10.54, 11.7], [-5.45, 8.44, 12.1], [-2.73, 5.69, 12.1], [-2.01, 9.1, 12.5], [-0.72, 6.35, 12.5], [-3.71, 9.35, 12.65], [-4.47, 6.6, 12.65], [-1.75, 6.07, 13.98], [-6.44, 3.3, 13.98], [-3.45, 6.31, 14.12], [-4.73, 9.07, 14.14], [-5.45, 6.97, 14.51], [-8.18, 4.22, 14.53], [-2.0, 7.64, 14.96], [-6.19, 4.89, 14.91], [-3.71, 7.89, 15.1], [-9.9, 5.16, 15.11], [-7.18, 4.59, 16.4], [-0.97, 7.34, 16.49], [-8.88, 4.86, 16.64], [-4.74, 7.62, 16.63], [-5.45, 5.52, 16.83], [-2.71, 8.25, 16.93], [-2.04, 6.17, 17.27], [-6.14, 3.45, 17.32], [-3.69, 6.43, 17.38], [-4.51, 9.18, 17.51], [3.67, 4.88, 6.87], [-6.39, 7.62, 6.87], [2.05, 5.13, 7.04], [0.68, 2.38, 7.03], [0.0, 0.33, 7.35], [2.73, 3.08, 7.35], [-7.45, 6.48, 7.55], [-6.18, 9.23, 7.55], [-9.15, 6.75, 7.72], [0.98, 4.0, 7.72], [-7.19, 8.96, 9.12], [-6.44, 6.21, 9.12], [2.02, 3.75, 9.29], [0.71, 1.0, 9.29], [-0.0, 4.41, 9.7], [-8.18, 7.16, 9.7], [3.44, 5.05, 10.08], [-6.16, 7.8, 10.08], [1.74, 5.32, 10.23], [0.98, 2.57, 10.23], [-7.2, 7.54, 11.55], [4.47, 4.79, 11.55], [2.01, 2.29, 11.7], [0.72, 5.04, 11.7], [0.0, 2.94, 12.1], [-8.18, 5.69, 12.1], [3.44, 3.6, 12.5], [-6.17, 6.35, 12.5], [1.74, 3.85, 12.65], [0.98, 1.1, 12.65], [-7.2, 6.06, 13.97], [-6.44, 8.81, 13.97], [-8.89, 6.31, 14.14], [0.72, 3.56, 14.12], [0.0, 1.47, 14.52], [2.72, 4.22, 14.49], [-7.47, 7.64, 14.91], [4.75, 4.87, 14.9], [1.74, 2.4, 15.08], [0.98, 5.15, 15.07], [3.71, 4.62, 16.37], [-6.45, 7.32, 16.46], [2.01, 4.88, 16.55], [0.73, 2.1, 16.59], [0.01, 0.02, 16.93], [2.75, 2.82, 16.94], [-7.46, 6.16, 17.34], [-6.12, 8.95, 17.0], [-9.13, 6.48, 17.47], [0.95, 3.7, 17.31], [-1.78, 4.88, 6.87], [-0.94, 2.12, 6.87], [-3.4, 5.13, 7.04], [0.68, 7.88, 7.03], [0.0, 5.83, 7.35], [-2.72, 3.08, 7.35], [3.45, 6.48, 7.55], [-0.72, 3.73, 7.55], [1.75, 6.75, 7.72], [-4.48, 4.0, 7.72], [-1.74, 3.46, 9.12], [-0.99, 0.71, 9.12], [-3.43, 3.75, 9.29], [0.71, 6.5, 9.29], [-5.45, 4.41, 9.7], [-2.72, 1.66, 9.7], [-2.01, 5.05, 10.08], [-0.71, 2.3, 10.08], [-3.71, 5.32, 10.23], [-4.47, 2.57, 10.23], [-1.74, 2.04, 11.55], [-0.98, 4.79, 11.55], [-3.44, 2.29, 11.7], [-4.73, 5.04, 11.7], [-5.45, 2.94, 12.1], [2.73, 5.69, 12.1], [-2.01, 3.6, 12.5], [-0.72, 0.85, 12.5], [-3.71, 3.85, 12.65], [0.98, 6.6, 12.65], [3.71, 6.07, 13.97], [-0.98, 3.31, 13.97], [2.0, 6.32, 14.13], [-4.73, 3.54, 14.12], [0.0, 6.97, 14.53], [-2.73, 4.21, 14.5], [-2.01, 2.13, 14.93], [-0.73, 4.89, 14.91], [-3.71, 2.39, 15.13], [-4.48, 5.13, 15.02], [-1.77, 4.62, 16.42], [-1.0, 1.84, 16.45], [-3.47, 4.87, 16.47], [0.73, 7.6, 16.69], [-0.01, 5.51, 16.86], [-2.73, 2.78, 16.93], [3.41, 6.16, 17.24], [-0.72, 3.44, 17.19], [1.77, 6.4, 17.58], [-4.46, 3.76, 17.44], [-7.23, 5.23, 30.97], [-5.59, 3.9, 31.53], [-8.9, 6.46, 30.28], [-3.01, 8.43, 29.62], [-6.35, 5.99, 28.28], [-6.75, 3.81, 28.36], [-3.05, 8.18, 27.15], [-7.87, 6.57, 26.83], [-5.69, 3.82, 25.29], [-7.41, 5.45, 24.97], [-1.95, 8.78, 23.75], [-8.97, 6.55, 23.74], [-7.39, 5.44, 22.53], [-5.68, 3.83, 22.2], [-7.88, 6.6, 20.7], [-2.99, 8.11, 20.27], [-6.53, 5.83, 19.2], [-6.76, 3.67, 19.14], [-5.05, 10.73, 30.97], [-3.41, 9.39, 31.53], [-1.27, 0.96, 30.28], [-6.28, 8.43, 29.62], [-9.62, 5.99, 28.28], [-4.56, 9.31, 28.36], [-6.33, 8.18, 27.15], [-0.24, 1.07, 26.83], [-3.51, 9.32, 25.29], [-10.69, 5.45, 24.97], [-5.22, 8.79, 23.73], [-1.32, 1.06, 23.73], [-10.72, 5.47, 22.48], [-3.48, 9.29, 22.19], [-0.34, 1.11, 20.55], [-6.29, 8.1, 20.24], [-9.54, 5.91, 19.4], [-4.61, 9.29, 19.35], [-3.96, 5.23, 30.97], [-2.32, 3.9, 31.53], [-5.63, 6.46, 30.28], [-5.19, 2.93, 29.62], [-3.08, 5.99, 28.28], [-3.47, 3.81, 28.36], [-5.23, 2.69, 27.15], [-4.6, 6.57, 26.83], [-2.42, 3.82, 25.29], [-4.14, 5.45, 24.97], [-4.13, 3.29, 23.74], [-5.68, 6.56, 23.73], [-4.14, 5.46, 22.5], [-2.4, 3.83, 22.16], [-4.61, 6.54, 20.57], [-5.18, 2.66, 20.34], [-2.97, 5.99, 19.2], [-3.51, 3.81, 19.08], [2.58, 5.23, 30.97], [-6.68, 9.39, 31.53], [0.91, 6.46, 30.28], [1.35, 2.93, 29.62], [3.46, 5.99, 28.28], [3.07, 3.81, 28.36], [1.31, 2.69, 27.15], [1.94, 6.57, 26.83], [-6.78, 9.32, 25.29], [2.4, 5.45, 24.97], [2.4, 3.28, 23.74], [0.85, 6.56, 23.76], [2.41, 5.44, 22.54], [-6.79, 9.3, 22.2], [1.94, 6.65, 20.77], [1.29, 2.65, 20.32], [3.27, 5.89, 19.24], [3.01, 3.64, 19.17], [-0.69, 5.23, 30.97], [0.96, 3.9, 31.53], [-2.36, 6.46, 30.28], [-1.92, 2.93, 29.62], [0.19, 5.99, 28.28], [-0.2, 3.81, 28.36], [-1.96, 2.69, 27.15], [-1.33, 6.57, 26.83], [0.85, 3.82, 25.29], [-0.87, 5.45, 24.97], [-0.87, 3.28, 23.73], [-2.41, 6.55, 23.72], [-0.85, 5.44, 22.51], [0.84, 3.82, 22.18], [-1.25, 6.52, 20.59], [-1.98, 2.61, 20.29], [0.5, 6.02, 19.29], [-0.06, 3.92, 18.97]], "relaxed_positions_A": [[-7.23, 4.88, 6.87], [-0.94, 7.62, 6.87], [-8.85, 5.13, 7.04], [-4.77, 7.88, 7.03], [-5.45, 5.83, 7.35], [-2.72, 8.58, 7.35], [-2.0, 6.48, 7.55], [-6.18, 3.73, 7.55], [-3.7, 6.75, 7.72], [-4.48, 9.5, 7.72], [-1.74, 8.96, 9.12], [-0.99, 6.21, 9.12], [-3.43, 9.25, 9.29], [-4.74, 6.5, 9.29], [-5.45, 9.91, 9.7], [-2.72, 7.16, 9.7], [-7.47, 5.05, 10.08], [-0.71, 7.8, 10.08], [-9.16, 5.32, 10.23], [-4.47, 8.07, 10.23], [-1.74, 7.54, 11.55], [-6.43, 4.79, 11.55], [-3.44, 7.79, 11.7], [-4.73, 10.54, 11.7], [-5.45, 8.44, 12.1], [-2.73, 5.69, 12.1], [-2.01, 9.1, 12.5], [-0.72, 6.35, 12.5], [-3.71, 9.35, 12.65], [-4.47, 6.6, 12.65], [-1.75, 6.08, 13.99], [-6.43, 3.31, 14.0], [-3.45, 6.31, 14.13], [-4.73, 9.06, 14.14], [-5.45, 6.97, 14.52], [-8.18, 4.22, 14.53], [-1.99, 7.64, 14.96], [-6.19, 4.89, 14.94], [-3.71, 7.89, 15.11], [-9.9, 5.14, 15.1], [-7.18, 4.59, 16.45], [-0.97, 7.35, 16.53], [-8.9, 4.83, 16.64], [-4.74, 7.6, 16.64], [-5.45, 5.53, 16.89], [-2.72, 8.24, 16.91], [-2.03, 6.17, 17.31], [-6.16, 3.46, 17.4], [-3.68, 6.43, 17.39], [-4.51, 9.19, 17.53], [3.67, 4.88, 6.87], [-6.39, 7.62, 6.87], [2.05, 5.13, 7.04], [0.68, 2.38, 7.03], [0.0, 0.33, 7.35], [2.73, 3.08, 7.35], [-7.45, 6.48, 7.55], [-6.18, 9.23, 7.55], [-9.15, 6.75, 7.72], [0.98, 4.0, 7.72], [-7.19, 8.96, 9.12], [-6.44, 6.21, 9.12], [2.02, 3.75, 9.29], [0.71, 1.0, 9.29], [-0.0, 4.41, 9.7], [-8.18, 7.16, 9.7], [3.44, 5.05, 10.08], [-6.16, 7.8, 10.08], [1.74, 5.32, 10.23], [0.98, 2.57, 10.23], [-7.2, 7.54, 11.55], [4.47, 4.79, 11.55], [2.01, 2.29, 11.7], [0.72, 5.04, 11.7], [0.0, 2.94, 12.1], [-8.18, 5.69, 12.1], [3.44, 3.6, 12.5], [-6.17, 6.35, 12.5], [1.74, 3.85, 12.65], [0.98, 1.1, 12.65], [-7.2, 6.06, 13.99], [-6.44, 8.81, 13.98], [-8.9, 6.31, 14.14], [0.72, 3.56, 14.13], [0.0, 1.47, 14.53], [2.72, 4.22, 14.51], [-7.46, 7.63, 14.93], [4.75, 4.88, 14.91], [1.74, 2.39, 15.09], [0.98, 5.14, 15.08], [3.69, 4.63, 16.4], [-6.44, 7.32, 16.49], [2.01, 4.87, 16.57], [0.74, 2.09, 16.61], [-0.01, 0.04, 16.92], [2.75, 2.81, 16.91], [-7.45, 6.17, 17.39], [-6.11, 8.96, 17.06], [-9.12, 6.46, 17.48], [0.95, 3.69, 17.35], [-1.78, 4.88, 6.87], [-0.94, 2.12, 6.87], [-3.4, 5.13, 7.04], [0.68, 7.88, 7.03], [0.0, 5.83, 7.35], [-2.72, 3.08, 7.35], [3.45, 6.48, 7.55], [-0.72, 3.73, 7.55], [1.75, 6.75, 7.72], [-4.48, 4.0, 7.72], [-1.74, 3.46, 9.12], [-0.99, 0.71, 9.12], [-3.43, 3.75, 9.29], [0.71, 6.5, 9.29], [-5.45, 4.41, 9.7], [-2.72, 1.66, 9.7], [-2.01, 5.05, 10.08], [-0.71, 2.3, 10.08], [-3.71, 5.32, 10.23], [-4.47, 2.57, 10.23], [-1.74, 2.04, 11.55], [-0.98, 4.79, 11.55], [-3.44, 2.29, 11.7], [-4.73, 5.04, 11.7], [-5.45, 2.94, 12.1], [2.73, 5.69, 12.1], [-2.01, 3.6, 12.5], [-0.72, 0.85, 12.5], [-3.71, 3.85, 12.65], [0.98, 6.6, 12.65], [3.71, 6.07, 13.99], [-0.98, 3.32, 13.99], [2.0, 6.32, 14.14], [-4.73, 3.55, 14.13], [0.0, 6.97, 14.53], [-2.73, 4.21, 14.5], [-2.0, 2.13, 14.93], [-0.74, 4.9, 14.93], [-3.71, 2.39, 15.12], [-4.48, 5.14, 15.05], [-1.77, 4.62, 16.45], [-0.98, 1.85, 16.49], [-3.47, 4.84, 16.5], [0.74, 7.57, 16.7], [-0.0, 5.5, 16.89], [-2.73, 2.77, 16.91], [3.4, 6.17, 17.25], [-0.72, 3.44, 17.24], [1.76, 6.4, 17.59], [-4.45, 3.72, 17.46], [-7.24, 5.2, 31.03], [-5.59, 3.86, 31.6], [-8.9, 6.43, 30.34], [-3.01, 8.39, 29.68], [-6.36, 5.95, 28.34], [-6.75, 3.78, 28.42], [-3.06, 8.15, 27.22], [-7.87, 6.53, 26.9], [-5.69, 3.78, 25.35], [-7.42, 5.41, 25.03], [-1.95, 8.74, 23.81], [-8.99, 6.53, 23.79], [-7.41, 5.41, 22.59], [-5.68, 3.8, 22.25], [-7.88, 6.61, 20.76], [-2.96, 8.07, 20.32], [-6.49, 5.85, 19.3], [-6.7, 3.69, 19.25], [-5.06, 10.7, 31.03], [-3.41, 9.36, 31.6], [-1.27, 0.93, 30.34], [-6.29, 8.39, 29.68], [-9.63, 5.95, 28.34], [-4.57, 9.28, 28.42], [-6.33, 8.15, 27.22], [-0.24, 1.03, 26.9], [-3.51, 9.28, 25.35], [-10.69, 5.41, 25.03], [-5.24, 8.75, 23.79], [-1.33, 1.03, 23.79], [-10.71, 5.43, 22.54], [-3.47, 9.26, 22.24], [-0.31, 1.08, 20.56], [-6.27, 8.1, 20.33], [-9.5, 5.91, 19.4], [-4.54, 9.26, 19.41], [-3.97, 5.2, 31.03], [-2.32, 3.86, 31.6], [-5.63, 6.43, 30.34], [-5.2, 2.89, 29.68], [-3.08, 5.95, 28.34], [-3.48, 3.78, 28.42], [-5.24, 2.65, 27.22], [-4.6, 6.53, 26.9], [-2.42, 3.78, 25.35], [-4.15, 5.41, 25.03], [-4.14, 3.25, 23.8], [-5.69, 6.53, 23.8], [-4.15, 5.43, 22.57], [-2.4, 3.8, 22.21], [-4.63, 6.53, 20.65], [-5.14, 2.64, 20.41], [-3.03, 5.97, 19.23], [-3.48, 3.78, 19.14], [2.58, 5.2, 31.03], [-6.68, 9.36, 31.6], [0.91, 6.43, 30.34], [1.35, 2.89, 29.68], [3.46, 5.95, 28.34], [3.07, 3.78, 28.42], [1.3, 2.65, 27.22], [1.94, 6.53, 26.9], [-6.78, 9.28, 25.35], [2.4, 5.41, 25.03], [2.39, 3.24, 23.8], [0.84, 6.53, 23.81], [2.4, 5.41, 22.6], [-6.78, 9.29, 22.24], [1.97, 6.6, 20.8], [1.31, 2.63, 20.35], [3.34, 5.89, 19.27], [3.08, 3.64, 19.2], [-0.69, 5.2, 31.03], [0.95, 3.86, 31.6], [-2.36, 6.43, 30.34], [-1.92, 2.89, 29.68], [0.19, 5.95, 28.34], [-0.21, 3.78, 28.42], [-1.97, 2.65, 27.22], [-1.33, 6.53, 26.9], [0.85, 3.78, 25.35], [-0.88, 5.41, 25.03], [-0.88, 3.25, 23.79], [-2.42, 6.53, 23.77], [-0.86, 5.42, 22.56], [0.84, 3.8, 22.21], [-1.27, 6.52, 20.62], [-1.96, 2.59, 20.35], [0.5, 6.05, 19.31], [-0.04, 3.92, 19.01]], "largest_force_eV_per_A": 0.063}, "run_times": ["structure search with the learned potential PET-MAD and D3 (240 atoms): 704 s on 16 vCPUs (AMD EPYC).", "r²SCAN+rVV10 relaxation of a slab in our DFT code, 7 runs (90 to 240 atoms): 124 to 1,156 s each on 16 vCPUs (Intel Xeon).", "r²SCAN+rVV10 single point of a slab in our DFT code, 7 runs (90 to 240 atoms): 82 to 1,459 s each on 16 vCPUs (Intel Xeon)."]}